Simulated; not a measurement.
{"formula": "SrCuScSe3", "space_group": "Cmcm", "property": "dielectric response", "method": {"name": "r²SCAN perturbation theory, at 0 K", "program": "dft", "known_error": "In our tests against measurements, in r²SCAN, electronic permittivities over 5, in transition metals' compounds, were typically 16% too high (12 crystals), and static ones under 20 in those compounds were 13% off (10, mostly measured at room temperature)."}, "notes": ["In our tests on crystals that have gaps under 1.5 eV and no Pb or Bi, the electronic permittivity was up to 40% off.", "Our six compounds of Cu had electronic permittivities 15 to 38% too high.", "The indices and the reflectance, at normal incidence, hold well below the gap and above the vibrations, and the polarisability is by Clausius and Mossotti's relation. A single permittivity is a mean over directions, and the single index and the reflectance follow from the mean electronic permittivity. The principal indices are listed lowest first, and the birefringence is their spread.", "Tensors have x along a and y in the plane of a and b, and a Born tensor is that of the atom at its site's listed position, with a row for each direction of the field. An element's sites are numbered in the structure's order.", "The listed frequencies are harmonic, at Γ and transverse, with each degenerate set given once. Stability away from Γ wasn't calculated.", "The remaining notes are on the crystal's structure and ground state.", "r²SCAN puts Cu's and Ag's filled d levels too high, so such a compound's gap is typically 0.6 to 1.1 eV too narrow, and can close."], "caution": "Some of these results are doubtful; see the notes after them.", "values": {"static_permittivity": 18.9, "electronic_permittivity": 7.75, "ionic_permittivity": 11.2, "refractive_index": 2.78, "principal_refractive_indices": [2.584, 2.861, 2.896], "birefringence": 0.313, "reflectance_below_the_gap": 0.222, "electronic_polarisability_Å3_per_formula_unit": 22.5, "static_permittivity_tensor": [[20.5, 0, 0], [0, 13.9, 0], [0, 0, 22.3]], "electronic_permittivity_tensor": [[8.19, 0, 0], [0, 6.67, 0], [0, 0, 8.39]], "born_charges_e": [{"site": "Sr", "mean": 2.87, "tensor": [[2.49, 0, 0], [0, 3.55, 0], [0, 0, 2.56]]}, {"site": "Cu", "mean": 0.33, "tensor": [[0.35, 0, 0], [0, 0.37, 0], [0, 0, 0.28]]}, {"site": "Sc", "mean": 3.96, "tensor": [[4.8, 0, 0], [0, 2.22, 0.17], [0, 0.08, 4.85]]}, {"site": "Se1", "mean": -2.32, "tensor": [[-1.8, 0, 0], [0, -1.79, 0], [0, 0, -3.38]]}, {"site": "Se2", "mean": -2.42, "tensor": [[-2.91, 0, 0], [0, -2.18, 0.21], [0, 0.37, -2.16]]}], "infrared_active_frequencies_cm-1": [55, 73, 96, 106, 108, 109, 119, 155, 168, 177, 178, 186, 191, 231, 242, 251], "permittivity_that_each_adds": [0.62, 0.03, 0.0, 0.28, 1.3, 0.1, 1.71, 3.59, 0.04, 2.49, 0.06, 0.38, 0.13, 0.09, 0.17, 0.16], "other_optical_frequencies_cm-1": [61, 68, 71, 80, 91, 94, 109, 122, 132, 142, 152, 165, 178, 178, 183, 193, 197], "highest_polar_longitudinal_frequency_cm-1": 270}, "structure": {"cell": {"a": 3.987, "b": 13.438, "c": 10.186}, "sites": [["Sr", "4c", 0, 0.2484, 0.25], ["Cu", "4c", 0, 0.5296, 0.25], ["Sc", "4a", 0, 0, 0], ["Se", "4c", 0, 0.9249, 0.25], ["Se", "8f", 0, 0.366, 0.5573]], "relaxed_in": "r²SCAN", "starting_structure": "a calculated one, made by putting other elements into a structure from the Materials Project or the Crystallography Open Database and relaxing it with the learned potential PET-OMat"}, "ground_state": {"method": "r²SCAN", "program": "dft", "energy_above_hull_meV_per_atom": 0, "magnetic_order": "none"}, "notes_on_the_results": {"notes": ["The k-mesh may be coarse for the vibrations. It wasn't refined further, since a small error in their forces would change the static permittivity by under 4%.", "The least direct gap is only 1.16 eV in r²SCAN, whose gaps are usually too narrow, so the electronic permittivity and the figures that grow with it may be too large. In our tests r²SCAN's ε∞ was 7% above measurement in GaAs, but 29% in Cu₂O, whose band edge has d states.", "Of the 11.2 that the ions add to the mean permittivity, 3.59 comes from the vibration at 155 cm⁻¹ (kinetic energy 64% Sc and 33% Se), 2.49 from that at 177 cm⁻¹ (51% Sc, 32% Se and 16% Cu) and 1.71 from that at 119 cm⁻¹ (59% Sr and 38% Se). The lowest vibration that adds 0.1 or more is at 55 cm⁻¹ (42% Se, 40% Sr and 12% Sc), and adds 0.62. The polar vibrations' mean frequency, weighted by what each adds and taken over inverse squares, is 123 cm⁻¹.", "The lowest optical vibration's kinetic energy is 42% Se, 40% Sr and 12% Sc, and the highest one's 85% Sc and 14% Se.", "The structure's symmetry forbids piezoelectricity."]}, "run_times": {"this_property": ["r²SCAN DFPT Γ-point phonons, permittivity and Born charges with their ground state (12 atoms, 96 k-points, further k-points of its own for the field's response): 2.1 min on 16 vCPUs (AMD EPYC)."]}}